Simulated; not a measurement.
{"formula": "Rb2KPa3S8", "space_group": "R3m", "property": "magnetic ground state among collinear orders", "method": {"name": "r²SCAN+rVV10", "program": "dft", "known_error": "On compounds of Ce, Yb and the actinides in our tests, it told rightly whether a magnet has a net moment or is an antiferromagnet in 29 of 41, and gave moments to 30 of 43 that have no magnetic order. Its competing phases and elements may have used any of our builds. Put on one zero, their energies agreed within 0.13 meV per atom in nine of ten, but about one magnetic run in fifty ended in another state."}, "notes": ["The moments are spins alone, and a site's is that within a sphere whose radius is about 0.4 of its atom's shortest bond.", "The values with spin–orbit coupling rest on a further run, with no atom moved and the spins started along c. All the others leave it out.", "The polarisation is averaged over about 0.1 eV.", "Few compounds of Pa have been made, so a missing competing phase is likelier than usual.", "A partly filled 5f shell has several states in r²SCAN, and a calculation can end in one that is up to 0.1 eV per atom above the lowest, with another gap and another ranking of the magnetic orders.", "The moments on protactinium are the spins alone, without the orbital moment, which opposes the spin and is usually as large or larger. The real moments on protactinium, and their order, may be quite different, or they may vanish.", "r²SCAN+rVV10 can give a metal moments that are too large, or that the real one lacks, and can choose the wrong order."], "caution": "Some of these results are doubtful; see the notes after them.", "values": {"magnetic_order": "ferromagnetic", "kind_of_order_is_decided_in_this_method": false, "net_moment_μB_per_formula_unit": 2.0, "magnetisation_T": 0.051, "site_moments_μB": {"Pa": [0.63, 0.58]}, "spin_polarisation_at_fermi_level_percent": 100, "whole_band_gap_of_the_insulating_spin_eV": 2.6, "with_spin_orbit": {"sizes_of_spin_moments_μB": {"Pa": 0.51}, "net_spin_moment_μB_per_formula_unit": 1.77}, "without_it_on_the_same_k_points": {"sizes_of_spin_moments_μB": {"Pa": 0.59}, "net_spin_moment_μB_per_formula_unit": 2.0}, "list_of_orders": [{"order": "spins opposed in none of the Pa–Pa pairs at 4.09 Å, 2/3 at 4.11 Å and 1/3 at 8.15 Å", "energy_meV_per_magnetic_atom": -5.7}, {"order": "spins opposed in 2/3 of the Pa–Pa pairs at 4.09 Å, none at 4.11 Å and 1/3 at 8.15 Å", "energy_meV_per_magnetic_atom": -4.3}, {"order": "parallel spins", "energy_meV_per_magnetic_atom": 0}, {"order": "spins opposed in none of the Pa–Pa pairs at 4.09 Å, none at 4.11 Å and all at 8.15 Å", "energy_meV_per_magnetic_atom": 0.1}]}, "structure": {"cell": {"a": 8.232, "c": 23.338}, "sites": [["Rb", "3a", 0, 0, 0], ["Rb", "3a", 0, 0, 0.3652], ["K", "3a", 0, 0, 0.6304], ["Pa", "9b", 0.1664, 0.8336, 0.8332], ["S", "3a", 0, 0, 0.2275], ["S", "3a", 0, 0, 0.7704], ["S", "9b", 0.1502, 0.8498, 0.1064], ["S", "9b", 0.182, 0.818, 0.5607]], "relaxed_in": "r²SCAN+rVV10", "starting_structure": "a calculated one from the Alexandria database"}, "ground_state": {"method": "r²SCAN+rVV10", "program": "dft", "energy_above_hull_meV_per_atom": 103}, "notes_on_the_results": {"notes": ["By their coarse meshes of k-points, the list's energies can be several meV off.", "The magnetic order is undecided, since an order that lay near or below parallel spins in rougher runs has no final run on this structure. The values are for the lowest that has one.", "This is the lowest state found from seven collinear starts. The list's distances and energies, per Pa, are from rougher runs with fewer k-points, on the structure to which parallel spins first relaxed. With the two compared states relaxed and with the full k-points, the best other state lies 9.5 meV per Pa higher. The list leaves out further states, from +3.8 up.", "Parallel spins gain 19.6 meV per Pa by a distortion that changes the crystal's symmetry, to which an opposed order led. Much of that gain may come from another filling of the f orbitals, and not from the atoms' moves.", "A distortion to a lower symmetry strains the crystal by up to 1.7% and shifts atoms by up to 0.05 Å, which is averaged out in the structure that is given.", "Another order, which lay 4.3 meV per Pa below parallel spins in the rougher runs, has no final run on this state's structure. So their lead may be smaller.", "The ground state's Fermi level lies about 0.3 eV above a gap of about 1.7 eV, with 2 electrons between them for every 14 atoms. It is a half-metal, with its gap in the minority spin. r²SCAN puts the filled 5f levels of protactinium too high and the empty ones too low, which can close a gap, and then makes its magnetic order and spin polarisation unreliable.", "Spin–orbit coupling takes the ground state's density of states at the Fermi level from 0.22 to 0.29 per eV per atom."]}}